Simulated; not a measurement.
{"material": "amorphous Tm₀.₆B₀.₄O₁.₅ on Si", "family": "amorphous insulators on silicon, germanium and other cubic channels", "design": {"channel": "Si", "host": "Tm", "guest": "B", "share": 0.4, "nitrogen": 0}, "what": "one periodic stack of amorphous Tm₀.₆B₀.₄O₁.₅ and Si(001), with two interfaces", "formula": "Tm29B19O88Si88", "method": "A stack is periodic, with two abrupt interfaces on Si(001), and has no native oxide, interlayer, hydrogen or fixed charge. The insulator has just enough extra anions to take the electrons of the faces' cut bonds. The insulator was melted and quenched between the faces by the learned potential PET-MAD, with every mass set to 25 u, under restraints that keep the channel whole, its back bonds free of anions, the anions apart and the film unpolarised. Then r²SCAN relaxed it for up to about eight steps at one k-point, with the channel's inner planes held, and lined up the two sides by the potentials at their atoms. The insulator's edges are medians over 6 cells of the glass alone, which PET-MAD quenched and r²SCAN relaxed. They are from PBE0 with 1/ε∞ of exact exchange, in one snapshot of PET-MAD's zero-point and 300 K vibrations. The channel's edges are HSE06's at r²SCAN's lattice, with the valence edge raised as spin–orbit coupling raises r²SCAN's. The code is our DFT code, but for the channel's lattice and spin–orbit shift and the glass's ε∞, which are VASP's.", "check_against_measurements": {"summary": "This method failed its check, against internal photoemission from one group on 12 channels and photoemission from seven groups on silicon. Between channels, a change in the insulator's conduction edge over the channel's valence edge was 0.68 eV off (root mean square), where 0.5 was allowed and predicting no change gives 0.70. A change of insulator was 0.69 eV off for electrons, against 0.64, and 0.87 for holes, against 0.92. Without silica, both were about twice as far off as predicting no change. Against internal photoemission, the conduction edges of insulators other than silica lay 0.5 eV too low on silicon, on average, and 0.5 eV too high on germanium. Barriers for holes were 0.7 eV too high on average, and Al₂O₃'s and HfO₂'s on silicon 0.9 to 2.3 eV too high. Nine of the alloy channels weren't compared, SiGe among them. The channel's gap, which the barrier for electrons subtracts, is unchecked, as are the density, the permittivity and the bonds.", "properties": {}}, "known_limit": "Where our DFT code holds a lanthanide's 4f shell in the core, it uses pslibrary's PAW files with an added f projector. That projector was set by agreement with VASP, so a repeat in VASP isn't wholly independent.", "caveats": ["The potential feels no long-range field, and it sets where the ions near the interface end up, and so the interface's dipole. Melting eight pairs again in r²SCAN moved their mean barriers by up to 0.7 eV, and the standard errors leave that out.", "A stack has a gap if r²SCAN gives it over 0.3 eV at its one k-point. The others are averaged in, and the mean is unsound if they are the majority.", "The learned potential treated Tm as Lu. DFT has Tm with its 4f shell in the core, so the edges leave out any 4f levels.", "By our own rule, a cell is partly crystallised if its cations' strongest Bragg peak is over half a perfect crystal's. Glassy ones have 0.15 to 0.4 of it, and some lie between.", "The hybrid's gaps of these glasses can miss those of real films by about 2 eV either way. Silica's is 9.9 eV against a measured 8.9 (Afanas'ev and Stesmans, 2000)."], "this_stack": {"electron_barrier_ev": 2.345, "hole_barrier_ev": 3.38, "r2scan_gap_at_one_k_point_ev": 1.211}, "mean_of_all_stacks": {"electron_barrier_ev": 2.362, "hole_barrier_ev": 3.362, "percent_with_a_gap": 100.0}, "partly_crystallised": false, "strongest_bragg_peak_of_the_cations": 0.215, "mean_atom_of_the_channel_faces": {"bonds_to_insulator_anions": 2.0, "bonds_to_insulator_cations": 0.0, "bonds_along_the_face": 0.0, "share_with_under_four_bonds": 0.0}, "largest_force_left_ev_angstrom": 0.124, "quench_ps": 14.4, "structure_from_learned_potential": {"lattice_angstrom": [[10.88, 0.0, 0.0], [0.0, 10.88, 0.0], [0.0, 0.0, 30.043]], "sites_fractional": [["Si", 0.989, 0.9701, 0.4564], ["Si", 0.2632, 0.2746, 0.449], ["Si", 0.0248, 0.5219, 0.4539], ["Si", 0.243, 0.7181, 0.4542], ["Si", 0.52, 0.0181, 0.4589], ["Si", 0.724, 0.2331, 0.4562], ["Si", 0.4805, 0.4763, 0.4462], ["Si", 0.7613, 0.7754, 0.4567], ["Si", 0.1225, 0.3814, 0.4052], ["Si", 0.3747, 0.1209, 0.4108], ["Si", 0.1292, 0.8651, 0.4103], ["Si", 0.3732, 0.62, 0.4037], ["Si", 0.6241, 0.3647, 0.4049], ["Si", 0.8772, 0.1229, 0.4137], ["Si", 0.6239, 0.8801, 0.4094], ["Si", 0.8722, 0.6275, 0.4121], ["Si", 0.9969, 0.247, 0.3641], ["Si", 0.2484, 0.9975, 0.3645], ["Si", 0.9981, 0.7479, 0.3636], ["Si", 0.2487, 0.4986, 0.3593], ["Si", 0.495, 0.2439, 0.3615], ["Si", 0.7524, 0.0031, 0.3639], ["Si", 0.5021, 0.7518, 0.3629], ["Si", 0.7504, 0.5009, 0.3641], ["Si", 0.125, 0.125, 0.3169], ["Si", 0.375, 0.375, 0.3169], ["Si", 0.125, 0.625, 0.3169], ["Si", 0.375, 0.875, 0.3169], ["Si", 0.625, 0.125, 0.3169], ["Si", 0.875, 0.375, 0.3169], ["Si", 0.625, 0.625, 0.3169], ["Si", 0.875, 0.875, 0.3169], ["Si", 0.0, 0.0, 0.2716], ["Si", 0.25, 0.25, 0.2716], ["Si", 0.0, 0.5, 0.2716], ["Si", 0.25, 0.75, 0.2716], ["Si", 0.5, 0.0, 0.2716], ["Si", 0.75, 0.25, 0.2716], ["Si", 0.5, 0.5, 0.2716], ["Si", 0.75, 0.75, 0.2716], ["Si", 0.125, 0.375, 0.2263], ["Si", 0.375, 0.125, 0.2263], ["Si", 0.125, 0.875, 0.2263], ["Si", 0.375, 0.625, 0.2263], ["Si", 0.625, 0.375, 0.2263], ["Si", 0.875, 0.125, 0.2263], ["Si", 0.625, 0.875, 0.2263], ["Si", 0.875, 0.625, 0.2263], ["Si", 0.0, 0.25, 0.1811], ["Si", 0.25, 0.0, 0.1811], ["Si", 0.0, 0.75, 0.1811], ["Si", 0.25, 0.5, 0.1811], ["Si", 0.5, 0.25, 0.1811], ["Si", 0.75, 0.0, 0.1811], ["Si", 0.5, 0.75, 0.1811], ["Si", 0.75, 0.5, 0.1811], ["Si", 0.125, 0.125, 0.1358], ["Si", 0.375, 0.375, 0.1358], ["Si", 0.125, 0.625, 0.1358], ["Si", 0.375, 0.875, 0.1358], ["Si", 0.625, 0.125, 0.1358], ["Si", 0.875, 0.375, 0.1358], ["Si", 0.625, 0.625, 0.1358], ["Si", 0.875, 0.875, 0.1358], ["Si", 0.9991, 0.9982, 0.0891], ["Si", 0.2515, 0.2465, 0.0893], ["Si", 0.9969, 0.5008, 0.0905], ["Si", 0.2485, 0.7508, 0.0902], ["Si", 0.4991, 0.9989, 0.0881], ["Si", 0.7503, 0.2487, 0.0881], ["Si", 0.5023, 0.498, 0.0929], ["Si", 0.7485, 0.7533, 0.0891], ["Si", 0.1226, 0.377, 0.0464], ["Si", 0.3703, 0.1154, 0.0405], ["Si", 0.1207, 0.8686, 0.0433], ["Si", 0.3814, 0.625, 0.0492], ["Si", 0.619, 0.376, 0.0451], ["Si", 0.8752, 0.1209, 0.0414], ["Si", 0.6215, 0.8739, 0.041], ["Si", 0.8696, 0.6212, 0.0449], ["Si", 0.0275, 0.229, 0.0008], ["Si", 0.2226, 0.0069, 0.9943], ["Si", 0.9834, 0.7501, 0.9976], ["Si", 0.2705, 0.4872, 0.0059], ["Si", 0.467, 0.2763, 0.0014], ["Si", 0.7344, 0.0109, 0.9949], ["Si", 0.5138, 0.7222, 0.9979], ["Si", 0.7253, 0.5185, 0.9991], ["O", 0.1839, 0.4461, 0.7504], ["O", 0.3879, 0.3196, 0.791], ["O", 0.9814, 0.4573, 0.4986], ["Tm", 0.2423, 0.7458, 0.94], ["Tm", 0.2175, 0.9904, 0.743], ["O", 0.7874, 0.4609, 0.956], ["O", 0.6756, 0.968, 0.5739], ["O", 0.113, 0.1278, 0.6245], ["O", 0.3568, 0.7915, 0.8176], ["O", 0.6081, 0.2008, 0.7583], ["Tm", 0.2089, 0.9289, 0.8497], ["B", 0.9007, 0.1854, 0.5897], ["O", 0.0998, 0.635, 0.6094], ["O", 0.377, 0.3735, 0.4679], ["Tm", 0.6174, 0.6281, 0.6286], ["Tm", 0.8529, 0.8793, 0.5514], ["Tm", 0.2163, 0.4317, 0.9006], ["O", 0.3105, 0.1614, 0.5731], ["Tm", 0.5745, 0.3201, 0.6383], ["O", 0.3282, 0.7442, 0.4969], ["O", 0.0448, 0.7019, 0.9519], ["O", 0.7451, 0.6565, 0.6842], ["O", 0.814, 0.6161, 0.7594], ["O", 0.8721, 0.876, 0.4742], ["Tm", 0.6456, 0.4259, 0.5398], ["Tm", 0.8562, 0.3913, 0.8967], ["B", 0.4064, 0.8431, 0.6135], ["O", 0.2676, 0.0853, 0.806], ["O", 0.1151, 0.8806, 0.7893], ["O", 0.5253, 0.8073, 0.5966], ["Tm", 0.9821, 0.6602, 0.8774], ["Tm", 0.1581, 0.7636, 0.6653], ["Tm", 0.3462, 0.3291, 0.5422], ["O", 0.5703, 0.3637, 0.7085], ["Tm", 0.503, 0.0699, 0.5693], ["Tm", 0.6865, 0.9294, 0.8606], ["O", 0.5674, 0.7576, 0.8444], ["Tm", 0.4724, 0.1069, 0.8024], ["O", 0.3041, 0.4744, 0.8382], ["O", 0.519, 0.137, 0.6502], ["O", 0.47, 0.9484, 0.8504], ["B", 0.6576, 0.8786, 0.6071], ["O", 0.423, 0.9751, 0.7356], ["O", 0.6234, 0.1251, 0.4709], ["Tm", 0.5012, 0.7191, 0.5252], ["O", 0.8193, 0.5483, 0.8548], ["O", 0.9953, 0.828, 0.6112], ["Tm", 0.6089, 0.0339, 0.7036], ["O", 0.5351, 0.2788, 0.5638], ["O", 0.3537, 0.3699, 0.9901], ["O", 0.1324, 0.6223, 0.4676], ["O", 0.2144, 0.4426, 0.5692], ["O", 0.7926, 0.8884, 0.7337], ["O", 0.4343, 0.7582, 0.9554], ["O", 0.745, 0.776, 0.602], ["B", 0.4041, 0.8482, 0.7262], ["O", 0.8482, 0.0511, 0.8398], ["O", 0.2071, 0.2409, 0.4979], ["O", 0.9499, 0.6811, 0.5547], ["B", 0.4898, 0.6401, 0.723], ["B", 0.1295, 0.4911, 0.7102], ["O", 0.3768, 0.3559, 0.6441], ["Tm", 0.3755, 0.4233, 0.7158], ["O", 0.6931, 0.4596, 0.6064], ["B", 0.0575, 0.2296, 0.9109], ["O", 0.663, 0.9157, 0.6525], ["O", 0.8759, 0.8476, 0.9795], ["O", 0.4763, 0.5819, 0.6778], ["B", 0.413, 0.4197, 0.8193], ["O", 0.6479, 0.1331, 0.9838], ["B", 0.8246, 0.8631, 0.9378], ["O", 0.0013, 0.7626, 0.7045], ["O", 0.9445, 0.0373, 0.6664], ["O", 0.1798, 0.7302, 0.8737], ["O", 0.7427, 0.9628, 0.9401], ["O", 0.969, 0.2828, 0.5739], ["O", 0.2149, 0.546, 0.6822], ["O", 0.2417, 0.5473, 0.9571], ["B", 0.9531, 0.0711, 0.8645], ["O", 0.1249, 0.1201, 0.9893], ["O", 0.5175, 0.2654, 0.9488], ["Tm", 0.9368, 0.4599, 0.7687], ["B", 0.6267, 0.2064, 0.9479], ["Tm", 0.2446, 0.64, 0.799], ["B", 0.7252, 0.6248, 0.7272], ["Tm", 0.9554, 0.7765, 0.7709], ["O", 0.7523, 0.3122, 0.4999], ["O", 0.04, 0.6214, 0.8028], ["O", 0.7823, 0.1382, 0.7031], ["O", 0.623, 0.6235, 0.9852], ["O", 0.7539, 0.3626, 0.7547], ["O", 0.6097, 0.6043, 0.7445], ["Tm", 0.1888, 0.2611, 0.7809], ["Tm", 0.3098, 0.1491, 0.6473], ["O", 0.6524, 0.9827, 0.7834], ["O", 0.3948, 0.593, 0.752], ["O", 0.7113, 0.2277, 0.9148], ["O", 0.0397, 0.9887, 0.8734], ["O", 0.0544, 0.0014, 0.5031], ["Tm", 0.6601, 0.5971, 0.8181], ["Tm", 0.8105, 0.1817, 0.7837], ["O", 0.5424, 0.5372, 0.4906], ["O", 0.4773, 0.9664, 0.5072], ["O", 0.9135, 0.0737, 0.5701], ["O", 0.9901, 0.2681, 0.7828], ["B", 0.6845, 0.2195, 0.8687], ["B", 0.6436, 0.3149, 0.7408], ["Tm", 0.3141, 0.5475, 0.6178], ["O", 0.5016, 0.7755, 0.7197], ["O", 0.6013, 0.1362, 0.8558], ["B", 0.4638, 0.8271, 0.837], ["O", 0.7801, 0.8195, 0.808], ["O", 0.3255, 0.7517, 0.6221], ["O", 0.243, 0.9424, 0.9465], ["B", 0.8515, 0.1286, 0.6662], ["O", 0.0091, 0.4814, 0.7046], ["O", 0.5247, 0.461, 0.8288], ["B", 0.7375, 0.8934, 0.7742], ["Tm", 0.1076, 0.1372, 0.5498], ["Tm", 0.0242, 0.4769, 0.5644], ["O", 0.4815, 0.5663, 0.5751], ["O", 0.2483, 0.1891, 0.7186], ["B", 0.0162, 0.715, 0.5904], ["O", 0.0375, 0.4751, 0.8895], ["O", 0.6953, 0.7504, 0.5047], ["O", 0.7548, 0.2916, 0.8427], ["O", 0.8354, 0.8035, 0.8995], ["O", 0.0004, 0.2796, 0.9497], ["B", 0.0685, 0.0457, 0.6535], ["O", 0.1755, 0.244, 0.9008], ["O", 0.151, 0.9706, 0.6748], ["Tm", 0.847, 0.8245, 0.6671], ["O", 0.2848, 0.81, 0.7221], ["O", 0.8291, 0.1993, 0.6291], ["O", 0.9663, 0.1924, 0.8817], ["O", 0.3837, 0.9638, 0.6166]]}, "structure_after_r2scan": {"lattice_angstrom": [[10.88, 0.0, 0.0], [0.0, 10.88, 0.0], [0.0, 0.0, 30.043]], "sites_fractional": [["Si", 0.985, 0.9716, 0.4575], ["Si", 0.2616, 0.2749, 0.448], ["Si", 0.022, 0.5258, 0.454], ["Si", 0.2434, 0.7186, 0.454], ["Si", 0.521, 0.0184, 0.4595], ["Si", 0.7229, 0.2337, 0.4554], ["Si", 0.4804, 0.4773, 0.4459], ["Si", 0.7616, 0.7732, 0.4566], ["Si", 0.1187, 0.3816, 0.406], ["Si", 0.3734, 0.1193, 0.4114], ["Si", 0.1278, 0.8671, 0.4118], ["Si", 0.3744, 0.6221, 0.4036], ["Si", 0.6254, 0.3675, 0.405], ["Si", 0.8754, 0.1225, 0.4139], ["Si", 0.625, 0.8808, 0.41], ["Si", 0.8732, 0.6302, 0.4114], ["Si", 0.9961, 0.2467, 0.3639], ["Si", 0.2477, 0.9969, 0.3645], ["Si", 0.9996, 0.7497, 0.3634], ["Si", 0.2481, 0.4982, 0.3599], ["Si", 0.495, 0.2443, 0.362], ["Si", 0.7522, 0.0027, 0.3637], ["Si", 0.503, 0.753, 0.3627], ["Si", 0.7517, 0.5019, 0.3635], ["Si", 0.125, 0.125, 0.3169], ["Si", 0.375, 0.375, 0.3169], ["Si", 0.125, 0.625, 0.3169], ["Si", 0.375, 0.875, 0.3169], ["Si", 0.625, 0.125, 0.3169], ["Si", 0.875, 0.375, 0.3169], ["Si", 0.625, 0.625, 0.3169], ["Si", 0.875, 0.875, 0.3169], ["Si", 0.0, 0.0, 0.2716], ["Si", 0.25, 0.25, 0.2716], ["Si", 0.0, 0.5, 0.2716], ["Si", 0.25, 0.75, 0.2716], ["Si", 0.5, 0.0, 0.2716], ["Si", 0.75, 0.25, 0.2716], ["Si", 0.5, 0.5, 0.2716], ["Si", 0.75, 0.75, 0.2716], ["Si", 0.125, 0.375, 0.2263], ["Si", 0.375, 0.125, 0.2263], ["Si", 0.125, 0.875, 0.2263], ["Si", 0.375, 0.625, 0.2263], ["Si", 0.625, 0.375, 0.2263], ["Si", 0.875, 0.125, 0.2263], ["Si", 0.625, 0.875, 0.2263], ["Si", 0.875, 0.625, 0.2263], ["Si", 0.0, 0.25, 0.1811], ["Si", 0.25, 0.0, 0.1811], ["Si", 0.0, 0.75, 0.1811], ["Si", 0.25, 0.5, 0.1811], ["Si", 0.5, 0.25, 0.1811], ["Si", 0.75, 0.0, 0.1811], ["Si", 0.5, 0.75, 0.1811], ["Si", 0.75, 0.5, 0.1811], ["Si", 0.125, 0.125, 0.1358], ["Si", 0.375, 0.375, 0.1358], ["Si", 0.125, 0.625, 0.1358], ["Si", 0.375, 0.875, 0.1358], ["Si", 0.625, 0.125, 0.1358], ["Si", 0.875, 0.375, 0.1358], ["Si", 0.625, 0.625, 0.1358], ["Si", 0.875, 0.875, 0.1358], ["Si", 0.9998, 0.9999, 0.0885], ["Si", 0.2517, 0.2473, 0.0897], ["Si", 0.9973, 0.5011, 0.0909], ["Si", 0.2495, 0.7508, 0.0902], ["Si", 0.4993, 0.0003, 0.088], ["Si", 0.7497, 0.2494, 0.0875], ["Si", 0.5045, 0.4967, 0.0928], ["Si", 0.7502, 0.7534, 0.0892], ["Si", 0.1253, 0.3796, 0.0468], ["Si", 0.3721, 0.121, 0.0404], ["Si", 0.1248, 0.8719, 0.0425], ["Si", 0.3859, 0.6269, 0.0499], ["Si", 0.6216, 0.3787, 0.0431], ["Si", 0.8782, 0.1254, 0.0399], ["Si", 0.6244, 0.8763, 0.0415], ["Si", 0.8742, 0.6234, 0.0447], ["Si", 0.0331, 0.2351, 0.9996], ["Si", 0.2272, 0.0135, 0.9941], ["Si", 0.9867, 0.7546, 0.9975], ["Si", 0.2733, 0.491, 0.0071], ["Si", 0.4652, 0.282, 0.0001], ["Si", 0.7358, 0.0136, 0.995], ["Si", 0.5194, 0.7243, 0.9988], ["Si", 0.7314, 0.5239, 0.9983], ["O", 0.2092, 0.4694, 0.7567], ["O", 0.4141, 0.3291, 0.7958], ["O", 0.9714, 0.4751, 0.5005], ["Tm", 0.2497, 0.7549, 0.9418], ["Tm", 0.236, 0.0139, 0.7436], ["O", 0.7985, 0.4757, 0.9543], ["O", 0.6957, 0.9866, 0.5715], ["O", 0.1318, 0.1533, 0.6261], ["O", 0.3643, 0.8107, 0.8154], ["O", 0.6291, 0.2132, 0.7607], ["Tm", 0.2244, 0.943, 0.8502], ["B", 0.9226, 0.2109, 0.5936], ["O", 0.1194, 0.6547, 0.6111], ["O", 0.376, 0.3726, 0.4637], ["Tm", 0.6349, 0.6503, 0.6277], ["Tm", 0.882, 0.9079, 0.553], ["Tm", 0.2283, 0.429, 0.9057], ["O", 0.3286, 0.1825, 0.5728], ["Tm", 0.5911, 0.3445, 0.6384], ["O", 0.3266, 0.7484, 0.4969], ["O", 0.0491, 0.7128, 0.9509], ["O", 0.7622, 0.6791, 0.684], ["O", 0.8347, 0.6345, 0.7582], ["O", 0.8681, 0.8766, 0.476], ["Tm", 0.6684, 0.4432, 0.5372], ["Tm", 0.8751, 0.4003, 0.8975], ["B", 0.4263, 0.864, 0.6146], ["O", 0.2868, 0.1022, 0.8077], ["O", 0.1237, 0.9152, 0.7891], ["O", 0.545, 0.8282, 0.5973], ["Tm", 0.9987, 0.6743, 0.8781], ["Tm", 0.1752, 0.7854, 0.6673], ["Tm", 0.3642, 0.3507, 0.5397], ["O", 0.59, 0.3766, 0.7108], ["Tm", 0.5219, 0.0894, 0.5683], ["Tm", 0.6903, 0.9361, 0.8613], ["O", 0.5701, 0.7696, 0.8453], ["Tm", 0.4907, 0.1209, 0.8041], ["O", 0.3216, 0.4752, 0.8436], ["O", 0.5395, 0.1596, 0.6497], ["O", 0.475, 0.9613, 0.853], ["B", 0.6777, 0.8992, 0.606], ["O", 0.4408, 0.9957, 0.7343], ["O", 0.6181, 0.1313, 0.4724], ["Tm", 0.5009, 0.7309, 0.5258], ["O", 0.8443, 0.5518, 0.8498], ["O", 0.0187, 0.8503, 0.6131], ["Tm", 0.6266, 0.054, 0.7039], ["O", 0.5525, 0.2996, 0.5638], ["O", 0.3514, 0.3743, 0.9854], ["O", 0.1356, 0.6195, 0.4677], ["O", 0.2322, 0.4622, 0.5687], ["O", 0.8028, 0.9092, 0.7352], ["O", 0.4406, 0.7617, 0.9563], ["O", 0.7667, 0.7979, 0.602], ["B", 0.4208, 0.868, 0.7257], ["O", 0.8634, 0.0471, 0.8376], ["O", 0.2121, 0.2496, 0.4985], ["O", 0.9752, 0.7077, 0.555], ["B", 0.508, 0.6578, 0.7238], ["B", 0.1491, 0.5111, 0.7165], ["O", 0.3934, 0.3749, 0.646], ["Tm", 0.3941, 0.4397, 0.718], ["O", 0.7106, 0.4815, 0.6047], ["B", 0.0682, 0.2234, 0.9105], ["O", 0.6842, 0.9419, 0.6511], ["O", 0.8758, 0.8484, 0.9796], ["O", 0.4966, 0.5967, 0.6788], ["B", 0.4346, 0.4292, 0.8242], ["O", 0.6473, 0.1333, 0.9834], ["B", 0.8242, 0.863, 0.9379], ["O", 0.0174, 0.7885, 0.706], ["O", 0.9655, 0.0605, 0.6691], ["O", 0.2005, 0.7375, 0.8741], ["O", 0.7443, 0.9649, 0.9401], ["O", 0.989, 0.3046, 0.5748], ["O", 0.2316, 0.5615, 0.6861], ["O", 0.2384, 0.5577, 0.9601], ["B", 0.9623, 0.0549, 0.866], ["O", 0.1257, 0.1229, 0.9864], ["O", 0.5192, 0.267, 0.9479], ["Tm", 0.9486, 0.4813, 0.7778], ["B", 0.6305, 0.2108, 0.9485], ["Tm", 0.2638, 0.6434, 0.8046], ["B", 0.7445, 0.6445, 0.7268], ["Tm", 0.9696, 0.8016, 0.7722], ["O", 0.759, 0.312, 0.4985], ["O", 0.0582, 0.6479, 0.8048], ["O", 0.8024, 0.1586, 0.7057], ["O", 0.6284, 0.6276, 0.9845], ["O", 0.7701, 0.3785, 0.7596], ["O", 0.6294, 0.6251, 0.7449], ["Tm", 0.2101, 0.2817, 0.7865], ["Tm", 0.3302, 0.1722, 0.6477], ["O", 0.6535, 0.9881, 0.785], ["O", 0.4153, 0.6107, 0.7537], ["O", 0.7212, 0.2399, 0.9183], ["O", 0.0429, 0.9658, 0.8749], ["O", 0.0414, 0.0073, 0.5062], ["Tm", 0.6782, 0.6179, 0.8177], ["Tm", 0.8333, 0.1945, 0.7853], ["O", 0.5259, 0.527, 0.4948], ["O", 0.4859, 0.9643, 0.5088], ["O", 0.9323, 0.0963, 0.5757], ["O", 0.009, 0.2868, 0.7883], ["B", 0.7032, 0.2241, 0.8722], ["B", 0.6623, 0.3293, 0.7438], ["Tm", 0.3281, 0.5652, 0.62], ["O", 0.5175, 0.7939, 0.7193], ["O", 0.6217, 0.1395, 0.8585], ["B", 0.469, 0.8419, 0.8375], ["O", 0.7813, 0.8232, 0.8074], ["O", 0.3445, 0.7734, 0.6237], ["O", 0.2541, 0.9526, 0.9461], ["B", 0.8734, 0.1527, 0.6693], ["O", 0.0288, 0.4999, 0.7132], ["O", 0.5424, 0.4818, 0.8321], ["B", 0.7414, 0.9034, 0.7748], ["Tm", 0.1222, 0.151, 0.5512], ["Tm", 0.0424, 0.5004, 0.5638], ["O", 0.4915, 0.5872, 0.5782], ["O", 0.2688, 0.216, 0.7216], ["B", 0.0389, 0.7377, 0.5917], ["O", 0.0558, 0.4869, 0.8884], ["O", 0.6894, 0.7283, 0.5012], ["O", 0.7767, 0.2926, 0.8461], ["O", 0.8333, 0.8022, 0.8997], ["O", 0.0209, 0.2942, 0.9478], ["B", 0.0885, 0.0697, 0.655], ["O", 0.1819, 0.2407, 0.8953], ["O", 0.1724, 0.9939, 0.6749], ["Tm", 0.8636, 0.8476, 0.6678], ["O", 0.301, 0.8324, 0.7222], ["O", 0.8544, 0.2281, 0.6332], ["O", 0.9729, 0.1691, 0.8885], ["O", 0.4035, 0.9854, 0.6167]]}, "definitions": "The barrier for holes is the channel's valence edge less the insulator's, and that for electrons is the insulator's conduction edge less the channel's. By our own rule, the glass's valence edge passes over one filled level for every 20 anions, which in oxides usually puts it 0.2 to 0.7 eV under the highest, and with nitrogen can put it further. Its conduction edge passes over up to as many empty levels that are spread over fewer than ten atoms.", "run_times": ["r²SCAN and HSE06 on the channel's crystal in our DFT code (8 atoms): 26 s on 16 vCPUs (Intel Xeon).", "melt, quench and vibrations of the glass with PET-MAD, 6 runs (110 atoms): 1,004 to 1,323 s each on 4 vCPUs (Intel Xeon).", "r²SCAN relaxation of the glass in our DFT code, 6 runs (110 atoms): 260 to 825 s each on 16 vCPUs (AMD EPYC, Intel Xeon).", "levels of the glass in our DFT code, once with HSE06 and twice with dielectric-dependent PBE0, 6 runs (110 atoms): 285 to 583 s each on 16 vCPUs (AMD EPYC, Intel Xeon).", "melt and quench of the insulator on the channel with PET-MAD, 10 runs (224 atoms): 722 to 1,445 s each on 16 vCPUs (AMD EPYC, Intel Xeon).", "r²SCAN relaxation of the stack in our DFT code, 10 runs (224 atoms): 146 to 671 s each on 16 vCPUs (Intel Xeon)."]}